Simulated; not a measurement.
{"formula": "SrGeF6", "space_group": "R-3", "property": "infrared spectrum", "method": {"name": "r²SCAN, from the harmonic vibrations at Γ and the Born charges", "program": "dft", "known_error": "In our tests of r²SCAN on 200 measured infrared and Raman lines of 41 crystals, half of the frequencies were within 1.6% and nine in ten within 7%, soft ones worst, but no intensity was compared with a measurement."}, "notes": ["By symmetry, the optical modes are 3Ag + 3Eg, seen in Raman spectra alone; and 4Au + 4Eu, seen in infrared spectra alone.", "Only a few kinds of bond are examined in naming a mode's motion, so it may also stretch others.", "The lines are at their harmonic, transverse frequencies. Stability away from Γ wasn't calculated. Intensities are areas, averaged over directions and for a mole of the formula as it's written. A relative one has the largest as 100, and is null where symmetry forbids the line. Brackets give the direction of the field that is absorbed. Only the main shares of the kinetic energy are given.", "The remaining notes are on the crystal's structure and ground state.", "The gap of a halide in r²SCAN is typically 25 to 35% too narrow, by our tests."], "structure": {"cell": {"a": 5.307, "c": 14.743}, "sites": [["Sr", "3a", 0, 0, 0], ["Ge", "3b", 0, 0, 0.5], ["F", "18f", -0.0139, 0.2689, 0.571]], "relaxed_in": "r²SCAN", "starting_structure": "a calculated one, made by putting other elements into a structure from the Materials Project or the Crystallography Open Database and relaxing it with the learned potential PET-OMat"}, "values": {"infrared_active_lines": 8, "strongest_line_cm-1": 584, "its_intensity_km_per_mol": 667, "total_intensity_km_per_mol": 1811, "highest_polar_longitudinal_frequency_cm-1": 669, "lines": [{"frequency_cm-1": 100, "symmetry": "Eg", "relative_intensity": null, "raman_active": true, "kinetic_energy": "F 100%", "motion": "turns GeF₆ groups"}, {"frequency_cm-1": 126, "symmetry": "Au (∥ c)", "relative_intensity": 14, "raman_active": false, "kinetic_energy": "Sr 52%, F 43%"}, {"frequency_cm-1": 135, "symmetry": "Eu (⊥ c)", "relative_intensity": 26, "raman_active": false, "kinetic_energy": "Sr 58%, F 33%"}, {"frequency_cm-1": 154, "symmetry": "Ag", "relative_intensity": null, "raman_active": true, "kinetic_energy": "F 100%", "motion": "turns GeF₆ groups"}, {"frequency_cm-1": 210, "symmetry": "Eu (⊥ c)", "relative_intensity": 5, "raman_active": false, "kinetic_energy": "F 89%", "motion": "bends GeF₆ groups"}, {"frequency_cm-1": 252, "symmetry": "Au (∥ c)", "relative_intensity": 14, "raman_active": false, "kinetic_energy": "F 88%", "motion": "bends GeF₆ groups"}, {"frequency_cm-1": 321, "symmetry": "Ag", "relative_intensity": null, "raman_active": true, "kinetic_energy": "F 100%", "motion": "bends GeF₆ groups"}, {"frequency_cm-1": 329, "symmetry": "Au (∥ c)", "relative_intensity": 10, "raman_active": false, "kinetic_energy": "F 53%, Ge 42%", "motion": "bends GeF₆ groups"}, {"frequency_cm-1": 330, "symmetry": "Eg", "relative_intensity": null, "raman_active": true, "kinetic_energy": "F 100%", "motion": "bends GeF₆ groups"}, {"frequency_cm-1": 345, "symmetry": "Eu (⊥ c)", "relative_intensity": 45, "raman_active": false, "kinetic_energy": "F 61%, Ge 36%", "motion": "bends GeF₆ groups"}, {"frequency_cm-1": 486, "symmetry": "Eg", "relative_intensity": null, "raman_active": true, "kinetic_energy": "F 100%", "motion": "stretches Ge–F antisymmetrically"}, {"frequency_cm-1": 584, "symmetry": "Eu (⊥ c)", "relative_intensity": 100, "raman_active": false, "kinetic_energy": "F 76%, Ge 24%", "motion": "stretches Ge–F antisymmetrically"}, {"frequency_cm-1": 594, "symmetry": "Au (∥ c)", "relative_intensity": 58, "raman_active": false, "kinetic_energy": "F 74%, Ge 26%", "motion": "stretches Ge–F antisymmetrically"}, {"frequency_cm-1": 631, "symmetry": "Ag", "relative_intensity": null, "raman_active": true, "kinetic_energy": "F 100%", "motion": "stretches Ge–F symmetrically"}]}, "ground_state": {"method": "r²SCAN", "program": "dft", "energy_above_hull_meV_per_atom": 23, "magnetic_order": "none"}, "notes_on_the_results": {"notes": ["The Born charges, as means over directions and each element's atoms, are 2.48 for Sr, 3.57 for Ge and −1.01 for F. A line's dipole needn't follow from the mean Born charges, since their principal values run from −1.58 to −0.69 for F.", "The remaining notes are on the crystal's structure and ground state.", "The crystal lies 23 meV per atom above another structure of this formula, one built by analogy with a form of BaGeF₆, in space group R-3m."]}, "run_times": {"this_property": ["r²SCAN DFPT Γ-point phonons, permittivity and Born charges with their ground state (8 atoms, 98 k-points, further k-points of its own for the field's response): 25 s on 16 vCPUs (Intel Xeon)."]}}